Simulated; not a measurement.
{"reaction": "MoOBr4 → MoBr4 + O", "what": "Loss of O from tetrabromooxomolybdenum as an atom, in the gas", "about": "Each species is calculated as one uncharged molecule in vacuum, in its lowest form found, whatever its form in a real solid, liquid or vapour. Molecules are chosen to fill series, and some have never been made.", "series": ["Loss of O from Mo(O)Z4 as an atom, in the gas"], "method": {"program": "The DFT code, in Gaussian basis sets, with all electrons and scalar relativity (X2C).", "structures": "Shapes, conformers and spins were searched with the learned potential OrbMol-v2. The lowest few of each spin were then relaxed in PBE0-D3(BJ), which also gave the harmonic vibrations. That used x2c-TZVPPall on C and H, and the energies' basis on other atoms.", "energies": "Single points on those structures, each with a search for lower electronic states, in x2c-TZVPPall (quadruple zeta from K on) with added diffuse functions, and with no counterpoise correction. Open shells are unrestricted, and so is a singlet where that lowers it. Each species has the spin that is lowest in ωB97M-V, which is the main method. ωB97M(2) is a double hybrid. Its second-order term can fail badly for a partly filled d shell, above all in the first row.", "CCSD(T)": "On restricted Hartree–Fock orbitals, in x2c-TZVPPall, plus MP2's change on going to x2c-QZVPPall with added diffuse functions. Hf to Hg instead have cc-pwCVTZ-PP and cc-pwCVQZ-PP, with core potentials. The valence is correlated, with any shells just under it, and the rest is frozen. It isn't extrapolated to a complete basis.", "thermal_terms": "An ideal gas at 1 bar, of rigid rotors with PBE0-D3(BJ)'s unscaled harmonic vibrations. The entropy of modes under about 100 cm⁻¹ is damped by Grimme's formula. Only one conformer counts, so entropies and free energies of floppy molecules are rough. All the methods share these terms, and the spin–orbit shift.", "charges_and_bond_orders": "Intrinsic charges and spin populations come from the DFT code's own form of intrinsic atomic orbitals, and bond orders are Wiberg–Mayer indices in similar orbitals.", "spin_orbit_coupling": "Its shift is that of self-consistent two-component PBE0, in a triple-zeta basis with spin–orbit core potentials on heavy atoms. A light degenerate radical has its first-order lowering instead, and a free F, Cl or Br atom has its hydride's shift plus that lowering (an atom's from the DFT code's built-in PBE atom)."}, "check_against_measurements": "This reaction counts as unchecked, as the check had too few cases like it. On 30 measured transition metals' bond enthalpies (nearly all to F, Cl or methyl, and none of them to Zr or Hf), ωB97M-V is off by a mean of 18 kJ/mol (4.8%), and passes the marks that were set beforehand.", "check_of_the_search": "Of 139 random reactions that were searched again, with 2.5 times the effort and other random starts, 0 of 263 species and 2 of 32 saddles came out over 4 kJ/mol lower. The largest fall in a barrier was 41 kJ/mol (13%). The reaction enthalpies moved by a mean of 0.1 kJ/mol (0.04%). That leaves out 1 whose repeat hadn't ended.", "doubts": ["Some of these results are doubtful; see the notes after them."], "products_less_reactants": {"enthalpy_at_298_K_kJ_per_mol": {"ωB97M-V": 414.3, "PBE0-D3(BJ)": 427.1, "r²SCAN-D4": 475.8, "ωB97M(2)": 474.2, "CCSD(T)": 449.2}, "agreement": "The 5 values agree on its sign. They span 62 kJ/mol, or 15% of ωB97M-V's.", "its_parts_kJ_per_mol": {"ωB97M-V electronic energy": 419.5, "spin–orbit shift": -0.1, "PBE0-D3(BJ) zero-point energy": -9.3, "heating to 298 K": 4.2}, "PBE0-D3(BJ)_entropy_at_298_K_J_per_mol_K": 144, "ωB97M-V_Gibbs_energy_at_1_bar_kJ_per_mol": {"298 K": 371, "500 K": 344, "700 K": 317}, "D3(BJ)_dispersion's_part_of_PBE0's_value_kJ_per_mol": 6.0}, "the_broken_bond_in_PBE0-D3(BJ)": {"ligand": "O", "distances_Å": {"Mo–O": 1.633}, "bond_order": 2.02, "relaxed_force_constant_N_per_m": 942, "ligand's_intrinsic_charge_e": -0.33, "ligand's_Bader_charge_e": -0.65, "electronic_energy_to_part_the_unrelaxed_fragments_kJ_per_mol": 625, "their_relaxation_afterwards_kJ_per_mol": {"the rest": -192, "the ligand": 0}}, "ceilings_on_the_rate": {"method": "A rough ceiling, as no path was searched: the equilibrium constant, times the rate at which the two products would rejoin if every collision of hard spheres 5 Å across did so, and at most kT/h. A barrier to rejoining, a change of spin or the need to line up makes the real rate lower, perhaps by powers of ten. It's the forward rate alone, in the high-pressure limit, so a small molecule at a reactor's pressure can be far slower, and a surface far faster. The rates aren't checked against measurements, and an error of 10 kJ/mol changes one 8-fold at 300 °C. The methods share their entropies, whose error can be tenfold too, and isn't in the spread.", "200 °C": {"log10_of_the_rate_per_s": {"ωB97M-V": -28.4, "PBE0-D3(BJ)": -29.8, "r²SCAN-D4": -35.2, "ωB97M(2)": -35.0, "CCSD(T)": -32.2}, "spread_across_methods_in_powers_of_ten": 6.8, "in_ωB97M-V": {"set_by": "the products' parting", "ΔH_kJ_per_mol": 415, "log10_of_the_prefactor_of_exp(−ΔH/RT)_per_s": 17.4}}, "300 °C": {"log10_of_the_rate_per_s": {"ωB97M-V": -20.5, "PBE0-D3(BJ)": -21.7, "r²SCAN-D4": -26.1, "ωB97M(2)": -26.0, "CCSD(T)": -23.7}, "spread_across_methods_in_powers_of_ten": 5.6, "in_ωB97M-V": {"set_by": "the products' parting", "ΔH_kJ_per_mol": 415, "log10_of_the_prefactor_of_exp(−ΔH/RT)_per_s": 17.3}}, "400 °C": {"log10_of_the_rate_per_s": {"ωB97M-V": -15.0, "PBE0-D3(BJ)": -16.0, "r²SCAN-D4": -19.7, "ωB97M(2)": -19.6, "CCSD(T)": -17.7}, "spread_across_methods_in_powers_of_ten": 4.8, "in_ωB97M-V": {"set_by": "the products' parting", "ΔH_kJ_per_mol": 415, "log10_of_the_prefactor_of_exp(−ΔH/RT)_per_s": 17.2}}}, "species": [{"species": "MoOBr4", "name": "tetrabromooxomolybdenum", "formula": "Br4MoO", "spin": "singlet", "starts_relaxed": {"by the learned potential": 16, "by DFT, until clearly higher": 3}, "in_PBE0-D3(BJ)": {"bonds_to_the_centre": [{"ligand": "O", "count": 1, "distances_Å": {"Mo–O": 1.633}, "bond_order": 2.02, "relaxed_force_constant_N_per_m": 942, "ligand's_intrinsic_charge_e": -0.33}, {"ligand": "Br", "count": 4, "distances_Å": {"Mo–Br": 2.439}, "bond_order": 0.89, "relaxed_force_constant_N_per_m": 161, "ligand's_intrinsic_charge_e": -0.24}], "angles_degrees": {"Br–Mo–Br": [87, 152], "Br–Mo–O": [104]}, "centre's_charge_e": {"intrinsic": 1.3, "Bader": 2.18}, "dipole_moment_D": 0.3, "highest_filled_level_eV": -7.97, "orbital_gap_eV": 2.43, "zero_point_energy_kJ_per_mol": 18.4, "entropy_at_298_K_J_per_mol_K": 423, "strongest_harmonic_infrared_bands_[cm⁻¹,km/mol]": [[229, 10], [256, 1], [306, 281], [1089, 92]], "atoms_Å": "Mo 0.000 0.000 0.000; O -1.100 -0.859 -0.847; Br 2.135 -1.019 -0.592; Br 0.615 1.818 -1.506; Br -1.334 1.645 1.208; Br 0.180 -1.197 2.117"}}, {"species": "MoBr4", "name": "molybdenum tetrabromide", "formula": "Br4Mo", "spin": "triplet", "⟨S²⟩_in_ωB97M-V": 2.015, "spins_tried": ["singlet", "triplet"], "electronic_energies_of_other_low_spins_over_this_one_kJ_per_mol": {"broken-symmetry singlet (a mixture of spins, with ⟨S²⟩ = 1.00 in ωB97M-V)": {"ωB97M-V": 30.6, "PBE0-D3(BJ)": 33.8, "r²SCAN-D4": 39.0, "ωB97M(2)": 29.9}}, "starts_relaxed": {"by the learned potential": 22, "by DFT, until clearly higher": 10}, "in_PBE0-D3(BJ)": {"bonds_to_the_centre": [{"ligand": "Br", "count": 4, "distances_Å": {"Mo–Br": 2.37}, "bond_order": 1.05, "relaxed_force_constant_N_per_m": 237, "ligand's_intrinsic_charge_e": -0.24}], "angles_degrees": {"Br–Mo–Br": [109, 110]}, "centre's_charge_e": {"intrinsic": 0.96, "Bader": 1.61}, "centre's_intrinsic_spin_population": 1.75, "dipole_moment_D": 0.0, "highest_filled_level_eV": -7.07, "orbital_gap_eV": 3.52, "zero_point_energy_kJ_per_mol": 9.1, "entropy_at_298_K_J_per_mol_K": 406, "strongest_harmonic_infrared_bands_[cm⁻¹,km/mol]": [[323, 175]], "atoms_Å": "Mo 0.000 0.000 0.000; Br -0.160 1.932 -1.363; Br -1.254 0.328 1.984; Br 2.271 -0.388 0.557; Br -0.852 -1.872 -1.177"}}, {"species": "O", "name": "oxygen atom", "formula": "O", "smiles": "[O]", "spin": "triplet", "⟨S²⟩_in_ωB97M-V": 2.004}], "notes_on_the_results": {"doubts": ["ωB97M-V's reaction energy is 35 kJ/mol below CCSD(T)'s 454 (both electronic), so the main value is unsure."]}, "run_times": ["search over shapes, conformers and spins, with the learned potential OrbMol-v2, 2 runs (5 to 6 atoms): 19 to 25 s each on 4 vCPUs (AMD EPYC).", "PBE0-D3(BJ) relaxations and vibrations, in the DFT code, 2 runs (5 to 6 atoms): 777 to 3,394 s each on 8 vCPUs (AMD EPYC).", "single points in four functionals, with PBE0's charges and bond orders, in the DFT code, 3 runs (5 to 6 atoms): 172 to 275 s each on 8 vCPUs (AMD EPYC).", "PBE0-D3(BJ) relaxations and vibrations, in the DFT code (1 atoms): 5 s on 4 vCPUs (Intel Xeon).", "single points in four functionals, with PBE0's charges and bond orders, in the DFT code (1 atoms): 4 s on 4 vCPUs (AMD EPYC).", "PBE0 single points without and with spin–orbit coupling, in the DFT code, 3 runs (1 to 6 atoms): 5 to 238 s each on 4 vCPUs (AMD EPYC).", "CCSD(T) in a triple-zeta basis, and MP2 in a quadruple-zeta one, in the DFT code, 2 runs (5 to 6 atoms): 155 to 861 s each on 16 vCPUs (AMD EPYC).", "CCSD(T) in a triple-zeta basis, and MP2 in a quadruple-zeta one, in the DFT code (1 atoms): 4 s on 4 vCPUs (AMD EPYC).", "PBE0-D3(BJ) single points of the two unrelaxed fragments, in the DFT code (5 atoms): 35 s on 4 vCPUs (AMD EPYC)."]}